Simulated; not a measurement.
{"formula": "CaZnBi", "space_group": "C2/m", "property": "Bader charges", "method": {"name": "r²SCAN+rVV10, with Bader's analysis of the density", "program": "our DFT code", "known_error": "In our tests on over 100 crystals, our DFT code's and VASP's mean charges of an element differed by 0.01 e in the median, and by about 0.3 e at most, in perchlorates, where our DFT code's match a calculation with all the electrons."}, "notes": ["A Bader charge is not an oxidation state: in a salt it's usually smaller, and in an alloy it also counts how the atoms share the space.", "Our own script averages the atoms' charges, and gives any maximum of the density on a bond between two like atoms of a non-metal or metalloid to those atoms.", "Electrons between the atoms, as in an electride, count as an atom's unless the density has a maximum there.", "The values leave out spin–orbit coupling."], "caution": "The crystal's structure or ground state is in some doubt; see the notes after the results.", "structure": {"cell": {"a": 10.788, "b": 4.613, "c": 6.736, "beta": 99.04}, "sites": [["Ca", "4i", 0.1196, 0, 0.2488], ["Zn", "4i", 0.3993, 0, 0.0687], ["Bi", "4i", 0.172, 0, 0.737]], "relaxed_in": "r²SCAN+rVV10", "starting_structure": "a calculated one from the Alexandria database"}, "values": {"mean_charges_e": {"Ca": 1.38, "Zn": -0.15, "Bi": -1.23}, "mean_basin_volumes_Å3": {"Ca": 15.5, "Zn": 21.6, "Bi": 45.6}}, "ground_state": {"method": "r²SCAN+rVV10", "program": "our DFT code", "energy_above_hull_meV_per_atom": 90, "magnetic_order": "none"}, "notes_on_the_results": {"notes": ["The remaining notes are on the crystal's structure and ground state.", "The ground state's bands, in r²SCAN+rVV10, touch or overlap only slightly, and that functional can close a real gap.", "Spin–orbit coupling takes the ground state's density of states at the Fermi level from 0.03 to 0.05 per eV per atom."]}, "run_times": {"this_property": ["Our DFT code, r²SCAN+rVV10 single point with Bader charges (6 atoms, 576 k-points): 13 s on 16 vCPUs (AMD EPYC)."]}}